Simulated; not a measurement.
{"formula": "Ag4V2O7", "space_group": "Pbca", "property": "the gap, split-off energies, and Rashba and valley splittings of an insulator", "method": {"name": "a study of the band edges with spin–orbit coupling, starting from the crystal as relaxed in r²SCAN", "program": "dft", "settings": {"functional": "r2SCAN"}, "run_in": "r²SCAN with spin–orbit coupling", "as_run": ["The DFT code calculated the crystal again in r²SCAN with spin–orbit coupling, self-consistently and with no atom moved."], "in_general": "The DFT code finds the band edges self-consistently with spin–orbit coupling, on the ground state's structure. A Rashba or other linear coefficient is half the slope at which the spins' branches part, from where time reversal joins them. In r²SCAN, split-off energies lie typically 5% under the measurements in Carrier and Wei (arXiv:cond-mat/0403409). One giant Rashba splitting matches Sakano's photoemission (arXiv:1205.3005). The gaps are too narrow. The DFT code gives the levels and spins. Our own scripts take their differences and slopes, and take the crystal field out of a split-off energy by Hopfield's model."}, "notes": ["The DFT code calculated the crystal again in r²SCAN with spin–orbit coupling, self-consistently and with no atom moved.", "The crystal has an inversion, which with time reversal keeps every level twofold, so no band's spins are split."], "structure": {"cell": {"a": 10.783, "b": 14.11, "c": 18.734}, "sites": [["Ag", "8c", 0.0016, 0.1542, 0.0914], ["Ag", "8c", -0.0045, 0.6195, 0.9164], ["Ag", "8c", 0.005, 0.1132, 0.4237], ["Ag", "8c", 0.0169, 0.1234, 0.9119], ["Ag", "8c", 0.2261, 0.0863, 0.677], ["Ag", "8c", 0.2528, 0.1298, 0.3343], ["Ag", "8c", 0.2498, 0.1224, 0.8343], ["Ag", "8c", 0.2366, 0.1693, 0.1656], ["V", "8c", 0.0127, 0.7385, 0.7388], ["V", "8c", 0.0135, 0.0345, 0.2464], ["V", "8c", 0.242, 0.0102, 0.9978], ["V", "8c", 0.2406, 0.7189, 0.5004], ["O", "8c", 0.0199, 0.0593, 0.7024], ["O", "8c", 0.0376, 0.6406, 0.2064], ["O", "8c", 0.0631, 0.5267, 0.3324], ["O", "8c", 0.0767, 0.7565, 0.3216], ["O", "8c", 0.0932, 0.6701, 0.6799], ["O", "8c", 0.1241, 0.7035, -0.0074], ["O", "8c", 0.1294, 0.0931, 0.0068], ["O", "8c", 0.144, 0.224, 0.7616], ["O", "8c", 0.1573, 0.5116, 0.0676], ["O", "8c", 0.1631, 0.2193, 0.4277], ["O", "8c", 0.1658, 0.6035, 0.501], ["O", "8c", 0.1712, 0.0451, 0.2337], ["O", "8c", 0.1821, 0.2272, 0.5795], ["O", "8c", 0.1834, 0.5159, 0.9175]], "relaxed_in": "r²SCAN", "starting_structure": "a measured one from the Crystallography Open Database"}, "values": {"band_gap_with_spin–orbit_coupling_in_r²SCAN_in_eV": 1.64, "split-off_energy_of_the_valence_edge_in_r²SCAN_in_eV": null, "spin_splitting_at_the_valence_edge_in_r²SCAN_in_meV": 0, "linear_coefficient_of_the_valence_edge's_spin_splitting_in_r²SCAN_in_eV_Å": 0, "share_of_Rashba's_pattern_in_the_valence_edge's_spins_in_r²SCAN_in_%": 0, "share_of_the_valence_edge's_spins_on_one_axis_in_r²SCAN_in_%": null, "overall_share_of_the_valence_edge's_spins_on_one_axis_in_r²SCAN_in_%": null, "split-off_energy_of_the_conduction_edge_in_r²SCAN_in_eV": null, "spin_splitting_at_the_conduction_edge_in_r²SCAN_in_meV": 0, "linear_coefficient_of_the_conduction_edge's_spin_splitting_in_r²SCAN_in_eV_Å": 0, "share_of_Rashba's_pattern_in_the_conduction_edge's_spins_in_r²SCAN_in_%": 0, "share_of_the_conduction_edge's_spins_on_one_axis_in_r²SCAN_in_%": null, "overall_share_of_the_conduction_edge's_spins_on_one_axis_in_r²SCAN_in_%": null, "valley_splitting_of_the_valence_edge_in_r²SCAN_in_meV": 0}, "notes_on_the_results": {"notes": ["Band gap with the coupling: 1.64 eV, direct, at Γ, against 1.66 eV without it.", "Without the coupling, neither edge is a threefold level that lies clear of the other bands, so no split-off energy is given."]}, "run_times": {"this_calculation": ["r²SCAN+SOC single point with band energies (208 atoms, 4 k-points, with a search for the band edges over many further k-points): 17 min on 16 vCPUs (AMD EPYC)."]}}